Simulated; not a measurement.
{"formula": "Rb2BiMoO4(PO4)", "space_group": "Ibca", "property": "spin–orbit splittings at the band edges", "method": {"name": "r²SCAN with spin–orbit coupling", "program": "dft", "known_error": "In our tests on 11 semiconductors with no atom heavier than tellurium, r²SCAN's split-off energies were typically 5% under the measured ones (in Carrier and Wei, arXiv:cond-mat/0403409), while its gaps are usually too narrow, and its spin splittings have had only one test against measurement (Sakano et al., arXiv:1205.3005)."}, "notes": ["The bands, and so the gap, were made self-consistent with spin–orbit coupling, with no atom moved.", "The crystal has an inversion, which with time reversal keeps every level twofold, so no band's spins are split.", "Coordinates of k are in the reciprocal axes of the conventional cell.", "The remaining notes are on the crystal's structure and ground state.", "With spin–orbit coupling a gap in r²SCAN is usually too narrow, so it needn't be nearer the real one than the gap without."], "caution": "The crystal's structure or ground state is in some doubt; see the notes after the results.", "values": {"r²SCAN_gap_without_the_coupling_eV": 3.88, "r²SCAN_gap_with_the_coupling_eV": 3.61, "valence_top_at": "near k = (0.44, 0.02, 0)", "conduction_bottom_at": "zone-boundary point k = (0, 0, 1)", "valence_spin_splitting_meV": 0, "valence_spin_splitting_coefficient_α_eV_Å": 0, "conduction_spin_splitting_meV": 0, "conduction_spin_splitting_coefficient_α_eV_Å": 0}, "structure": {"cell": {"a": 7.096, "b": 12.512, "c": 20.505}, "sites": [["Rb", "16f", 0.0352, 0.0829, 0.1572], ["Bi", "8d", 0.25, 0.3313, 0], ["Mo", "8e", 0, 0.25, 0.3371], ["P", "8d", 0.25, 0.0728, 0], ["O", "16f", 0.0604, 0.1397, 0.7885], ["O", "16f", 0.0814, 0.15, 0.0101], ["O", "16f", 0.2012, 0.2175, 0.3859], ["O", "16f", 0.224, 0.0008, 0.5594]], "relaxed_in": "r²SCAN", "starting_structure": "a calculated one from the Materials Project"}, "ground_state": {"method": "r²SCAN", "program": "dft", "energy_above_hull_meV_per_atom": 0, "magnetic_order": "none"}, "notes_on_the_results": {"notes": ["Without the coupling, the conduction edge at the zone-boundary point k = (0, 0, 1) has three levels within 348 meV. With it, the second pair of levels there lies 193 meV higher than the first, and the third 569 meV higher. The closest fit to one threefold level has a split-off energy of 389 meV, with the reverse of the coupling's sign in p orbitals. That doesn't count as a value, since levels so far apart may be unrelated, and fit by chance.", "Without the coupling, the valence edge isn't a threefold level that lies clear of the other bands, so it gets no split-off energy.", "The remaining notes are on the crystal's structure and ground state.", "The ground state's band edges weren't searched for again with spin–orbit coupling, so its gap with that may be too wide.", "Without spin–orbit coupling, a wide gap in r²SCAN of an oxide of Bi is typically within about 10% of the measured edge of absorption."]}, "run_times": {"this_property": ["r²SCAN+SOC single point with band energies (52 atoms, 16 k-points, with a search for the band edges over many further k-points): 50 s on 16 vCPUs (AMD EPYC)."]}}